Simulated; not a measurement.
{"material": "amorphous C₄₆H₃₂Si₂₂ at 2.333 g/cm³", "family": "covalent amorphous films", "design": {"base": "C", "second": "Si", "second_percent": 22, "third": "H", "third_percent": 32, "fourth": null, "fourth_percent": 0, "packing": 97}, "nominal_atomic_percent": {"C": 46.0, "H": 32.0, "Si": 22.0}, "method": "One cell of this glass, which learned potentials quenched from the melt and DFT then relaxed. One cell's values scatter about the glass's. Springs hindered gas molecules from forming while it was hot, and where there is Si they also hinder any O from bonding to C or H. The density is an input. So fast a quench leaves far more dangling bonds than a real film has, and the composition may really crystallise or unmix. VASP then calculated the cells in r²SCAN+rVV10 at one k-point, without spin. A learned potential proposes how the ions follow a strain or a field, and directions in which it slides are pinned. That can leave one cell's modulus a fifth too high. The moduli are Voigt's averages, an upper bound. Neighbours are counted within 0.4 Å of the sum of their covalent radii but not across four-membered rings, and their means are over the atoms other than hydrogen. The mean bond length averages each kind of bond's median, and leaves out bonds to hydrogen. The formation energy is from the elements' crystals and molecules, with no correction. The electrons' responses are plain r²SCAN's. The spectrum is of independent electrons on a finer mesh, with the empty bands raised by HSE06's shift. The index is at 633 nm, from ε∞ in a finite field, with that spectrum's dispersion.", "check_against_measurements": {"summary": "Against measurements on deposited films, at their measured densities, this method's mean error, and its root-mean-square error in a change, were: Young's modulus 15% high and 31% (9 cases, and 4 with no value); index 31% high and 76% (10 cases, and 7 with no value); dielectric constant κ 4% low and 23% (13 cases, and 1 with no value). Over amorphous materials of all sorts, they were 1% high and 2% for 50 bond lengths, and 1% high and 13% for 53 coordination numbers. The index did no better than predicting no change. No formation energy or thermal conductivity was compared.", "properties": {"Young's modulus": {"bar": "missed, with an error in a change of 31%, against a bar of 22% and 143% for predicting no change", "least_change_taken_as_resolved": "37%"}, "dielectric constant κ": {"bar": "missed, with an error in a change of 23%, against a bar of 15% and 40% for predicting no change", "least_change_taken_as_resolved": "27%"}, "mean bond length": {"bar": "missed, with an error in a change of 2.7% among films, against a bar of 2% and 22% for predicting no change", "least_change_taken_as_resolved": "4%"}, "mean coordination number": {"bar": "missed, with an error in a change of 13% (15% among films), against a bar of 10% and 69% for predicting no change", "least_change_taken_as_resolved": "17%"}}, "failed": {"refractive index": "an error in a change of 76%, against a bar of 3.5% and 18% for predicting no change"}}, "atoms_in_the_cell": {"C": 60, "H": 42, "Si": 29}, "density_g_per_cm3": 2.333, "youngs_modulus_gpa": 182.705, "mean_coordination": 4.022, "mean_bond_length_angstrom": 1.812, "formation_energy_ev_per_atom": 0.119, "pressure_gpa": 1.911, "static_dielectric_constant": 7.271, "refractive_index": 2.347, "bulk_modulus_gpa": 108.509, "shear_modulus_gpa": 74.918, "electronic_dielectric_constant": 5.127, "hse06_gap_between_levels_at_gamma_ev": 2.058, "failures": [], "structure_from_the_learned_potential": {"cubic_cell_side_angstrom": 10.394, "positions_angstrom": {"C": [[9.968, 7.343, 1.681], [0.84, 2.999, 7.421], [6.398, 0.864, 4.777], [2.185, 8.16, 1.298], [10.104, 5.916, 2.052], [10.072, 3.462, 4.558], [8.22, 0.337, 1.125], [8.197, 3.036, 6.573], [9.54, 7.927, 5.487], [2.185, 2.969, 2.917], [5.677, 1.348, 7.794], [6.089, 9.602, 10.133], [1.868, 5.873, 8.672], [3.318, 7.889, 0.296], [5.238, 6.147, 9.521], [10.264, 10.235, 4.687], [10.368, 8.727, 4.428], [9.648, 10.178, 1.397], [7.219, 5.265, 7.986], [8.182, 1.393, 9.233], [1.081, 5.513, 2.624], [5.739, 6.456, 0.578], [7.599, 9.545, 0.347], [9.846, 8.268, 6.97], [0.637, 6.599, 9.401], [3.433, 1.784, 5.517], [1.077, 8.401, 7.035], [5.867, 5.05, 8.653], [8.505, 0.21, 8.719], [4.343, 0.886, 2.888], [8.183, 6.234, 8.674], [10.06, 9.567, 10.391], [1.462, 8.201, 4.418], [5.832, 8.702, 2.425], [0.252, 9.594, 7.124], [3.944, 9.299, 7.663], [7.797, 4.333, 10.262], [9.772, 6.42, 5.256], [0.192, 0.28, 6.095], [2.319, 4.65, 5.48], [4.458, 6.336, 6.431], [3.385, 3.504, 8.124], [1.867, 7.767, 5.913], [8.688, 9.397, 9.618], [7.244, 6.759, 0.57], [0.563, 3.807, 0.09], [5.866, 4.621, 3.277], [3.032, 1.025, 9.711], [6.929, 6.022, 5.125], [8.239, 5.819, 10.205], [5.483, 3.665, 5.862], [8.145, 1.601, 0.298], [4.926, 3.949, 4.35], [6.316, 5.957, 3.915], [3.763, 6.397, 3.207], [4.966, 8.553, 4.996], [6.998, 4.082, 8.965], [3.432, 4.737, 0.738], [6.853, 8.674, 7.253], [10.204, 5.606, 6.492]], "H": [[8.876, 6.009, 4.805], [0.252, 9.988, 8.129], [9.866, 1.03, 6.413], [2.227, 9.207, 1.633], [7.273, 9.329, 6.478], [9.151, 3.328, 2.011], [1.609, 2.041, 2.819], [3.451, 0.46, 2.415], [7.101, 4.234, 0.714], [9.24, 0.161, 4.444], [8.126, 2.331, 5.746], [7.704, 0.518, 2.073], [1.475, 8.136, 8.004], [0.135, 6.328, 4.483], [7.186, 2.084, 0.54], [3.264, 9.095, 8.477], [9.234, 5.529, 2.592], [3.908, 3.923, 0.185], [7.222, 7.525, 10.181], [8.526, 0.107, 7.641], [0.544, 2.047, 7.863], [5.108, 2.58, 10.11], [3.428, 0.174, 10.26], [1.161, 0.773, 6.121], [4.993, 1.135, 2.035], [8.489, 8.145, 5.284], [3.112, 8.563, 9.859], [6.709, 3.995, 2.968], [10.339, 0.59, 1.665], [10.021, 2.406, 4.296], [5.635, 0.096, 0.205], [0.516, 0.369, 3.978], [2.984, 0.792, 5.448], [5.425, 7.057, 8.928], [3.511, 10.201, 7.216], [2.516, 1.646, 0.056], [9.198, 3.925, 4.093], [0.268, 10.314, 9.874], [6.815, 1.616, 4.096], [7.239, 0.443, 5.331], [2.285, 0.663, 9.006], [2.071, 9.098, 4.22]], "Si": [[2.501, 3.061, 6.529], [7.539, 8.204, 1.748], [1.618, 3.975, 8.847], [3.861, 5.409, 4.816], [1.671, 5.971, 6.607], [4.641, 4.67, 7.336], [9.849, 6.443, 8.01], [4.742, 5.409, 1.887], [1.251, 4.204, 3.979], [3.756, 2.45, 3.783], [3.375, 6.153, 9.857], [5.268, 1.809, 6.038], [7.251, 2.455, 8.1], [5.107, 8.272, 0.761], [9.199, 3.134, 0.538], [9.908, 3.736, 6.389], [10.056, 5.55, 0.248], [6.057, 7.413, 6.084], [3.698, 8.057, 6.274], [9.523, 8.723, 2.7], [4.34, 2.118, 8.926], [7.125, 4.525, 6.229], [2.086, 7.077, 2.886], [0.586, 7.996, 0.343], [8.237, 8.124, 8.29], [5.208, 7.434, 3.564], [5.403, 9.995, 3.798], [1.858, 4.168, 1.505], [5.69, 9.844, 8.24]]}}, "structure_relaxed_by_dft": {"cubic_cell_side_angstrom": 10.394, "positions_angstrom": {"C": [[9.944, 7.321, 1.627], [0.844, 2.992, 7.419], [6.409, 0.858, 4.781], [2.217, 8.175, 1.297], [10.073, 5.893, 2.109], [10.08, 3.448, 4.559], [8.231, 0.355, 1.146], [8.193, 3.039, 6.577], [9.54, 7.914, 5.468], [2.199, 2.964, 2.909], [5.681, 1.341, 7.803], [6.103, 9.607, 10.141], [1.873, 5.875, 8.646], [3.329, 7.909, 0.271], [5.244, 6.171, 9.506], [10.232, 10.224, 4.667], [10.365, 8.716, 4.414], [9.65, 10.182, 1.424], [7.228, 5.269, 7.992], [8.206, 1.394, 9.246], [1.07, 5.5, 2.628], [5.734, 6.463, 0.574], [7.609, 9.557, 0.376], [9.851, 8.258, 6.95], [0.659, 6.613, 9.402], [3.438, 1.78, 5.512], [1.074, 8.408, 7.015], [5.873, 5.074, 8.656], [8.53, 0.205, 8.747], [4.363, 0.89, 2.889], [8.175, 6.228, 8.699], [10.077, 9.587, 0.022], [1.467, 8.208, 4.413], [5.795, 8.703, 2.421], [0.229, 9.592, 7.103], [3.949, 9.309, 7.65], [7.776, 4.346, 10.274], [9.769, 6.405, 5.247], [0.159, 0.28, 6.074], [2.333, 4.635, 5.492], [4.469, 6.328, 6.421], [3.391, 3.507, 8.149], [1.866, 7.769, 5.897], [8.705, 9.403, 9.655], [7.225, 6.763, 0.581], [0.57, 3.825, 0.078], [5.893, 4.596, 3.254], [3.008, 1.01, 9.704], [6.955, 6.008, 5.102], [8.203, 5.82, 10.206], [5.477, 3.676, 5.865], [8.181, 1.617, 0.306], [4.952, 3.943, 4.344], [6.345, 5.939, 3.888], [3.75, 6.368, 3.204], [4.962, 8.543, 4.988], [6.986, 4.089, 8.98], [3.421, 4.746, 0.717], [6.848, 8.66, 7.254], [10.2, 5.603, 6.495]], "H": [[8.868, 5.99, 4.803], [0.227, 9.992, 8.109], [9.823, 1.023, 6.402], [2.263, 9.219, 1.663], [7.307, 9.303, 6.489], [9.167, 3.321, 2.031], [1.636, 2.023, 2.824], [3.466, 0.484, 2.4], [7.081, 4.244, 0.732], [9.198, 0.128, 4.423], [8.124, 2.335, 5.745], [7.705, 0.547, 2.093], [1.474, 8.166, 7.993], [0.133, 6.294, 4.472], [7.229, 2.122, 0.555], [3.243, 9.157, 8.457], [9.206, 5.546, 2.685], [3.893, 3.942, 0.141], [7.232, 7.543, 10.202], [8.53, 0.089, 7.668], [0.561, 2.038, 7.874], [5.088, 2.555, 10.146], [3.393, 0.141, 10.24], [1.125, 0.786, 6.098], [5.042, 1.13, 2.052], [8.484, 8.137, 5.27], [3.097, 8.556, 9.817], [6.731, 3.964, 2.927], [10.344, 0.589, 1.717], [10.037, 2.387, 4.301], [5.635, 0.112, 0.19], [0.471, 0.371, 3.952], [2.988, 0.786, 5.42], [5.445, 7.094, 8.927], [3.555, 10.207, 7.15], [2.495, 1.637, 0.052], [9.215, 3.918, 4.077], [0.277, 10.352, 9.902], [6.811, 1.621, 4.096], [7.258, 0.455, 5.344], [2.256, 0.67, 8.986], [2.081, 9.106, 4.199]], "Si": [[2.516, 3.052, 6.546], [7.537, 8.2, 1.798], [1.611, 3.977, 8.855], [3.867, 5.383, 4.802], [1.663, 5.956, 6.608], [4.636, 4.678, 7.353], [9.853, 6.492, 8.011], [4.733, 5.391, 1.873], [1.26, 4.196, 3.979], [3.772, 2.454, 3.775], [3.372, 6.165, 9.836], [5.275, 1.814, 6.041], [7.249, 2.449, 8.113], [5.1, 8.285, 0.759], [9.214, 3.178, 0.552], [9.908, 3.734, 6.39], [10.014, 5.658, 0.304], [6.065, 7.394, 6.068], [3.703, 8.04, 6.282], [9.508, 8.685, 2.689], [4.335, 2.105, 8.935], [7.13, 4.53, 6.239], [2.073, 7.07, 2.868], [0.616, 8.003, 0.366], [8.19, 8.114, 8.362], [5.186, 7.422, 3.544], [5.408, 9.982, 3.798], [1.847, 4.162, 1.481], [5.695, 9.846, 8.246]]}}, "run_times": ["melt and quenches on learned NEPs in LAMMPS, and an anneal on PET-MAD-S 1.6, 6 runs (126 to 132 atoms): 5,736 to 6,002 s each on 4 vCPUs (AMD EPYC).", "r²SCAN+rVV10 relaxation in VASP, 6 runs (126 to 132 atoms): 414 to 825 s each on 16 vCPUs (AMD EPYC, Intel Xeon).", "r²SCAN response to a field in VASP, 4 runs (130 to 132 atoms): 540 to 1,269 s each on 16 vCPUs (AMD EPYC, Intel Xeon).", "r²SCAN+rVV10 force constants in VASP, 3 runs (130 to 131 atoms): 411 to 687 s each on 16 vCPUs (AMD EPYC, Intel Xeon).", "r²SCAN+rVV10 elastic constants in VASP, 6 runs (126 to 132 atoms): 558 to 804 s each on 16 vCPUs (AMD EPYC, Intel Xeon).", "HSE06 levels in VASP, 4 runs (130 to 132 atoms): 72 to 102 s each on 16 vCPUs (AMD EPYC, Intel Xeon).", "r²SCAN optical spectrum in VASP, 4 runs (130 to 132 atoms): 237 to 371 s each on 16 vCPUs (AMD EPYC, Intel Xeon).", "r²SCAN+rVV10 force constants in VASP, with no result: 344 s on 16 vCPUs (Intel Xeon)."]}